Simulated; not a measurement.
{"formula": "Y2Mn5B4", "space_group": "Fmmm", "property": "orbital make-up of the electronic states", "method": {"name": "r²SCAN, with Löwdin's projections of the states", "program": "our DFT code", "known_error": "In our tests on 61 crystals, our DFT code and VASP agreed within 0.05 eV on a centre and 1 point on a share nine times in ten, but another choice of orbitals often changes a share by 10 to 60% of itself, and typically moves a centre by 0.1 eV, or by 0.3 for an early metal's d and 0.7 for a metal's p."}, "notes": ["Our DFT code projects the states on free atoms' orbitals, made orthogonal by Löwdin's method, and our own script averages over energy, so counts and shares are approximate.", "A shell's centre is the mean energy of the middle 80% of its filled states, over all its element's atoms, and its marks are the means around their 10% and 90% points. Its count includes its share of the bonds, so a formally empty shell has one too.", "Energies are from the Fermi level, and states are counted down to −12 eV, or −17 for Y 4d and B 2p. A shell may have gaps between its marks, so its centre is a mean and needn't be a level. Weight in a distant band can pull a mark far out, and the centre too.", "Densities of states are of both spins, and are converged to about 5%, except beside narrow peaks and in dips. Those at the Fermi level are averaged over about 0.1 eV, so beside a steep edge they take in its tail.", "The rest of the states lies in shells that aren't named, such as most elements' outer s, or in no orbital, as between the atoms. Most metals' empty p shells aren't projected on, so their neighbours' counts and shares take in part of that weight.", "The d shell of Y is wide enough to take in part of the neighbours' states, so its weight in the filled states and at the Fermi level can be too high.", "The remaining notes are on the crystal's structure and ground state.", "r²SCAN can give a metal moments that are too large, or that the real one lacks, and can choose the wrong order."], "structure": {"cell": {"a": 5.199, "b": 9.719, "c": 10.984}, "sites": [["Y", "8i", 0, 0, 0.351], ["Mn", "4a", 0, 0, 0], ["Mn", "8e", 0.25, 0.25, 0], ["Mn", "8f", 0.25, 0.25, 0.25], ["B", "16m", 0, 0.156, 0.1352]], "relaxed_in": "r²SCAN", "starting_structure": "a calculated one from the Open Quantum Materials Database"}, "values": {"filled_shells": {"Y 4d": {"electrons_per_atom": 2.0, "centre_eV": -2.77, "lower_mark_eV": -7.1, "upper_mark_eV": -0.5}, "Mn 3d": {"electrons_per_atom": 5.8, "centre_eV": -2.45, "lower_mark_eV": -4.7, "upper_mark_eV": -0.8}, "B 2p": {"electrons_per_atom": 2.7, "centre_eV": -3.21, "lower_mark_eV": -5.4, "upper_mark_eV": -1.4}}, "states_at_the_fermi_level_per_eV_per_atom": 0.41, "mean_states_per_eV_per_atom_in_ranges_from_the_fermi_level": {"−1.5 to 0 eV": 0.58, "−0.3 to 0 eV": 0.41, "0 to 0.3 eV": 0.46, "0 to 1.5 eV": 0.68}, "shares_at_the_fermi_level_percent": {"Mn 3d": 65, "Y 4d": 18, "B 2p": 11, "the rest": 6}, "states_at_the_fermi_level_per_eV_per_atom_of_its_element": {"Y 4d": 0.41, "Mn 3d": 0.59, "B 2p": 0.12}}, "ground_state": {"method": "r²SCAN", "program": "our DFT code", "energy_above_hull_meV_per_atom": 89, "magnetic_order": "ferromagnetic"}, "notes_on_the_results": {"notes": ["Within 1.5 eV of the Fermi level the density of states, per eV and atom and averaged over about 0.1 eV, is highest (0.91) at −1.30 eV. Within 1.5 eV of the Fermi level it is lowest (0.35) at −0.35 eV."]}, "run_times": {"this_property": ["Our DFT code, r²SCAN single point with density of states (11 atoms, 9×9×9 k-mesh, 16×16×16 k-mesh for the density of states, spin-polarised): 74 s on 16 vCPUs (AMD EPYC)."]}}